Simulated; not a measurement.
{"formula": "ZrTi3Ru4", "space_group": "Pmmm", "property": "relaxed structure and formation energy", "method": {"name": "r²SCAN", "program": "dft", "known_error": "On alloys and other crystals with few anions or none in our tests, it missed measured formation enthalpies by 0.05 eV per atom and volumes by 1.5% on average. Its competing phases and elements may have used any of our builds. Put on one zero, their energies agreed within 0.13 meV per atom in nine of ten, but about one magnetic run in fifty ended in another state."}, "notes": ["A learned potential took the relaxation's first steps, and DFT finished it. No distortion of lower symmetry was looked for, except any that an order of spins or orbitals brings, so the crystal may be unstable against one.", "The hull is built from a list of measured and predicted phases of these elements, in the same method. Most of those were relaxed by a learned potential and then loosely by DFT, which in a few left the potential's cell as it was.", "In our tests the cohesive energies of 22 transition metals missed by 0.4 eV per atom on average, and a compound carries its elements' errors in proportion.", "The states at the Fermi level are averaged over about 0.1 eV.", "A label such as Ti1 counts that element's sites, in the structure's order.", "The formation energy is relative to ω-Zr (lower in r²SCAN than its usual form), ω-Ti (lower in r²SCAN than its usual form) and hcp Ru.", "Our list of phases has no other structure of this formula, so none was compared."], "values": {"formation_energy_eV_per_atom": -0.773, "energy_above_hull_meV_per_atom": 36, "cohesive_energy_eV_per_atom": 6.39, "band_gap_eV": 0.0, "states_at_fermi_level_per_eV_per_atom": 0.25, "unenhanced_sommerfeld_coefficient_mJ_per_K2_per_mol_of_atoms": 0.58, "density_g_per_cm3": 8.75, "volume_Å3_per_atom": 15.17, "magnetic_order": "none", "dimensions_of_bonding": 3, "is_polar": false, "nearest_neighbours_Å": {"Ti–Ru": 2.63, "Zr–Ru": 2.7}, "neighbours": {"Zr": "8 Ru (4 at 2.70 and 4 at 2.77 Å), 2 Zr at 3.12 Å and 4 Ti at 3.16 Å", "Ti1": "8 Ru (4 at 2.63 and 4 at 2.70 Å) and 6 Ti (4 at 3.08 and 2 at 3.12 Å)", "Ti2": "8 Ru (2 at 2.65, 4 at 2.70 and 2 at 2.75 Å), 4 Ti (2 at 3.08 and 2 at 3.12 Å) and 2 Zr at 3.16 Å", "Ru1": "4 Zr at 2.70 Å, 4 Ti at 2.75 Å and 6 Ru (2 at 3.12 and 4 at 3.18 Å)", "Ru2": "8 Ti (4 at 2.65 and 4 at 2.70 Å) and 6 Ru (4 at 3.06 and 2 at 3.12 Å)", "Ru3": "6 Ti (2 at 2.63 and 4 at 2.70 Å), 2 Zr at 2.77 Å and 6 Ru (2 at 3.06, 2 at 3.12 and 2 at 3.18 Å)"}, "lowest_mixture_of_other_formulas": [{"formula": "TiRu", "space_group": "Pm-3m", "share_of_atoms": 0.75, "formation_energy_eV_per_atom": -0.839, "structure_is_from": "the Materials Project"}, {"formula": "ZrRu", "space_group": "Pm-3m", "share_of_atoms": 0.25, "formation_energy_eV_per_atom": -0.72, "structure_is_from": "the Materials Project"}], "energy_above_that_mixture_meV_per_atom": 36}, "structure": {"cell": {"a": 3.12, "b": 4.413, "c": 8.811}, "sites": [["Zr", "1a", 0, 0, 0], ["Ti", "1c", 0, 0, 0.5], ["Ti", "2r", 0, 0.5, 0.2569], ["Ru", "1f", 0.5, 0.5, 0], ["Ru", "1h", 0.5, 0.5, 0.5], ["Ru", "2s", 0.5, 0, 0.2596]], "relaxed_in": "r²SCAN", "before_relaxation": {"source": "a calculated one from the Alexandria database", "space_group": "Pmmm", "cell": {"a": 3.133, "b": 4.439, "c": 8.859}, "sites": [["Zr", "1a", 0, 0, 0], ["Ti", "1c", 0, 0, 0.5], ["Ti", "2r", 0, 0.5, 0.257], ["Ru", "1f", 0.5, 0.5, 0], ["Ru", "1h", 0.5, 0.5, 0.5], ["Ru", "2s", 0.5, 0, 0.26]]}}, "notes_on_the_results": {"notes": ["No lower state came from starting with parallel spins.", "Its electrons could fill whole bands, but these overlap the next by at least 1.75 eV."]}, "run_times": {"relaxation_and_ground_state": ["The learned potential PET-MAD, first guess at the structure, which DFT may not use (8 atoms): 11 s on 4 vCPUs (AMD EPYC).", "r²SCAN single point, 5 runs (8 atoms): from 8 s (252 k-points, light settings) to 20 s (704 k-points) on 4 vCPUs (AMD EPYC), summing to 72 s.", "r²SCAN relaxation (8 atoms, 288 k-points, 5 steps): 9 s on 16 vCPUs (AMD EPYC).", "r²SCAN single point with band energies (8 atoms, 378 k-points, bands at 318 k-points): 9 s on 16 vCPUs (AMD EPYC).", "Together these used 10 vCPU-minutes."]}}